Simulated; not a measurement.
{"formula": "SrCaSe2", "space_group": "P6_3/mmc", "property": "electric field gradients and quadrupole couplings", "method": {"name": "r²SCAN+rVV10", "program": "dft", "known_error": "In our tests on 74 crystals, 83 quadrupole couplings of various elements lay typically 10% from the measured ones, and within 25% four times in five, though small ones can be far off."}, "notes": ["The gradients are for atoms at rest. Vzz is the tensor's principal value of largest size. A coupling is the size of eQVzz/h, for the isotope's tabulated quadrupole moment Q (Stone, IAEA, INDC(NDS)-0833, 2021).", "The remaining notes are on the crystal's structure and ground state.", "The gap in r²SCAN+rVV10 is typically 20 to 30% too narrow, by our tests."], "caution": "The crystal's structure or ground state is in some doubt; see the notes after the results.", "values": {"sites": {"Sr": {"Vzz_1e21_V_per_m2": -3.68, "asymmetry": 0.0, "isotope": "87Sr", "quadrupole_coupling_size_MHz": 27.2, "highest_NQR_line_MHz": 4.53}, "Ca": {"Vzz_1e21_V_per_m2": 0.182, "asymmetry": 0.0, "Vzz_axis": "along c", "isotope": "43Ca", "quadrupole_coupling_size_MHz": 0.18, "highest_NQR_line_MHz": 0.038}, "Se": {"Vzz_1e21_V_per_m2": -1.35, "asymmetry": 0.0}}}, "structure": {"cell": {"a": 4.241, "c": 14.414}, "sites": [["Sr", "2c", "1/3", "2/3", 0.25], ["Ca", "2a", 0, 0, 0], ["Se", "4f", "1/3", "2/3", 0.6166]], "relaxed_in": "r²SCAN+rVV10", "starting_structure": "a calculated one from the Alexandria database"}, "ground_state": {"method": "r²SCAN+rVV10", "program": "dft", "energy_above_hull_meV_per_atom": 62, "magnetic_order": "none"}, "notes_on_the_results": {"notes": ["The remaining notes are on the crystal's structure and ground state.", "Another structure of this formula, one from Alexandria in space group R-3m, lies 52 meV per atom below the crystal."]}, "run_times": {"this_property": ["r²SCAN+rVV10 single point with electric field gradients (8 atoms, 243 k-points): 15 s on 4 vCPUs (Intel Xeon)."]}}